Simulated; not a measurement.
{"formula": "GdY2As3", "space_group": "P-3m1", "property": "magnetic ground state among collinear orders", "method": {"name": "r²SCAN", "program": "dft", "known_error": "On compounds whose moments are Gd's in our tests, it told rightly whether a magnet has a net moment or is an antiferromagnet in 74 of 88, and gave a net moment to 14 of the 68 antiferromagnets. Its competing phases and elements may have used any of our builds. Put on one zero, their energies agreed within 0.13 meV per atom in nine of ten, but about one magnetic run in fifty ended in another state."}, "notes": ["The moments are spins alone, and a site's is that within a sphere whose radius is about 0.4 of its atom's shortest bond.", "A label such as As2 counts that element's sites, in the structure's order.", "The polarisation is averaged over about 0.1 eV.", "r²SCAN can choose the wrong magnetic order in a metal."], "caution": "Some of these results are doubtful; see the notes after them.", "structure": {"cell": {"a": 4.133, "c": 10.127}, "sites": [["Gd", "1a", 0, 0, 0], ["Y", "2d", "1/3", "2/3", 0.3345], ["As", "1b", 0, 0, 0.5], ["As", "2d", "1/3", "2/3", 0.8314]], "relaxed_in": "r²SCAN", "starting_structure": "a calculated one from the Open Quantum Materials Database"}, "values": {"magnetic_order": "ferromagnetic", "kind_of_order_is_decided_in_this_method": false, "net_moment_μB_per_formula_unit": 6.99, "magnetisation_T": 0.54, "site_moments_μB": {"Gd": 7.02, "As2": -0.05}, "spin_polarisation_at_fermi_level_percent": 24, "list_of_orders": [{"order": "parallel spins", "energy_meV_per_magnetic_atom": 0}, {"order": "spins opposed in none of the Gd–Gd pairs at 4.13 Å, none at 7.16 Å and all at 10.13 Å", "energy_meV_per_magnetic_atom": 0.5}, {"order": "spins opposed in 2/3 of the Gd–Gd pairs at 4.13 Å, 2/3 at 7.16 Å and none at 10.13 Å", "energy_meV_per_magnetic_atom": 2.2}, {"order": "spins opposed in 2/3 of the Gd–Gd pairs at 4.13 Å, 2/3 at 7.16 Å and all at 10.13 Å", "energy_meV_per_magnetic_atom": 2.4}]}, "ground_state": {"method": "r²SCAN", "program": "dft", "energy_above_hull_meV_per_atom": 0}, "notes_on_the_results": {"notes": ["By their coarse meshes of k-points, the list's energies can be several meV off.", "The magnetic order is undecided, since the lowest states are too close to rank with confidence. One of them has opposed spins and no net moment, and the values are for another.", "This is the lowest state found from five collinear starts. The list's distances and energies, per Gd, are from rougher runs with fewer k-points, on the structure relaxed from parallel spins. With the full k-points, and relaxed only where that promised a gain, the best other state lies 0.6 meV per Gd higher. The list leaves out further states, from +3.0 up."]}}